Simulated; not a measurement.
{"formula": "Ba3Sc2WO9", "space_group": "P-3m1", "property": "surface energy and band edges", "of": {"face": "(1 0 -1 0)", "termination": "half a plane of O, with BaSc at 0.84 Å beneath it as cut"}, "method": {"name": "r²SCAN on a slab, with HSE06 for the band edges that are marked so", "program": "dft", "known_error": "In our tests on ten faces, ionisation energies were on average 0.4 eV off in HSE06 and 0.8 in r²SCAN, and up to 1.1 and 1.7 too low (MgO), and seven faces' affinities 0.3 and 0.4 eV off on average, and up to 0.9 and 1.2; the surface energy is untested."}, "notes": ["The band edges are the crystal's own, and leave out the face's states in the gap.", "The cut leaves half of one plane on each side, and a face that ends in a whole plane can have very different values.", "The cut breaks 24.0 Ba–O (2.86 to 2.96 Å) and 9.6 Sc–O (2.02 to 2.23 Å) bonds per nm², for the two new faces together.", "The slab is bare and stoichiometric. A learned potential (PET-OMat) chose its cut and starting positions, from which r²SCAN relaxed it, with its middle held. A reconstruction may have been missed.", "The values leave out spin–orbit coupling.", "The remaining notes are on the crystal's structure and ground state.", "The gap in r²SCAN is typically 20 to 30% too narrow, by our tests."], "caution": "Some of these results are doubtful; see the notes after them.", "values": {"surface_energy_J_per_m2": 1.27, "ionisation_energy_eV": 6.3, "electron_affinity_eV": 3.4, "ionisation_energy_hse06_eV": 7.02, "electron_affinity_hse06_eV": 3.15, "gap_at_face_eV": 2.74, "filled_surface_states_above_valence_top_eV": 0.16, "tensile_surface_stress_averaged_over_directions_N_per_m": 0.8, "outer_atoms_move_out_from_slab_middle_A": {"O": 0.33}}, "structure": {"cell": {"a": 5.823, "c": 7.149}, "sites": [["Ba", "1a", 0, 0, 0], ["Ba", "2d", "1/3", "2/3", 0.3243], ["Sc", "2d", "1/3", "2/3", 0.8431], ["W", "1b", 0, 0, 0.5], ["O", "3e", 0.5, 0, 0], ["O", "6i", 0.157, 0.843, 0.6546]], "relaxed_in": "r²SCAN", "starting_structure": "a calculated one, made by putting other elements into a structure from the Materials Project or the Crystallography Open Database and relaxing it with the learned potential PET-OMat", "slab": {"atoms": 60, "thickness_A": 20.2, "surface_cell": {"a": 5.82, "b": 7.15, "gamma": 90.0}}}, "ground_state": {"method": "r²SCAN", "program": "dft", "energy_above_hull_meV_per_atom": 0, "magnetic_order": "none"}, "notes_on_the_results": {"notes": ["Relaxing moves O atoms by up to 1.5 Å, so the values are of a face that has rearranged, and may no longer end as it was cut."]}, "run_times": {"this_property": ["The learned potential PET-OMat, first guess at the structure, which DFT may not use (15 atoms): 9 s on 4 vCPUs (AMD EPYC).", "The learned potential PET-OMat, screening and relaxations of candidate slabs, 3 runs (at most 128 atoms): from 91 s (1 face) to 11 min (12 faces) on 16 vCPUs, summing to 15 min.", "r²SCAN single point, 4 runs (16 k-points, cell with vacuum): from 15 s (45 atoms) to 66 s (75 atoms) on 16 vCPUs, summing to 2.9 min.", "r²SCAN single point, 4 runs: from 8 s (15 atoms, 60 k-points) to 29 s (30 atoms, 48 k-points) on 4 vCPUs, summing to 69 s.", "r²SCAN relaxation in a fixed cell (45 atoms, 9 k-points, cell with vacuum, 8 steps): 22 s on 16 vCPUs (AMD EPYC).", "r²SCAN relaxation in a fixed cell (75 atoms, 9 k-points, cell with vacuum, 8 steps): 6 s on one H100 GPU.", "r²SCAN single point with band energies, 4 runs (cell with vacuum): from 87 s (75 atoms, 16 k-points, bands at 18 k-points) to 3.8 min (150 atoms, 8 k-points, bands at 18 k-points) on 16 vCPUs, summing to 9.4 min.", "r²SCAN single point with band energies (15 atoms, 4×4×4 k-mesh, bands at 1 k-point): 8 s on 4 vCPUs (AMD EPYC).", "HSE06 single point, 5 runs: from 12 s (15 atoms, 4×4×4 k-mesh) to 2.5 min (90 atoms, 3 k-points, cell with vacuum) on 16 vCPUs, summing to 6.8 min.", "r²SCAN single point, 9 runs (cell with vacuum): from 12 s (45 atoms, 12 k-points) to 98 s (150 atoms, 8 k-points) on 16 vCPUs, summing to 5.2 min.", "r²SCAN single point (45 atoms, 6 k-points, cell with vacuum): 28 s on 4 vCPUs (AMD EPYC).", "r²SCAN relaxation in a fixed cell, 6 runs (cell with vacuum): from 27 s (45 atoms, 9 k-points, 7 steps) to 2.0 min (150 atoms, 3 k-points, 8 steps) on 16 vCPUs, summing to 5.2 min.", "r²SCAN single point with band energies (15 atoms, 36 k-points, bands at 1 k-point): 6 s on 4 vCPUs (Intel Xeon 6975P-C).", "Together these used 12 vCPU-hours and 6 s of an H100.", "These runs were for 4 cuts of its faces together."]}}